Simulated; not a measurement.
{"formula": "Sr2Pt4SnBi3", "space_group": "P-4m2", "property": "electric field gradients and quadrupole couplings", "method": {"name": "r²SCAN+rVV10", "program": "dft", "known_error": "These runs use's own PAW data, which differ from the ground state's."}, "notes": ["Spin–orbit coupling is left out, which can move the gradients at and beside Pt, Sn and Bi. In our tests it moved some heavy elements' by next to nothing, and Bi's in Bi₂Se₃ by over half."], "values": {"sites": {"Sr": {"Vzz_1e21_V_per_m2": 0.56, "asymmetry": 0.53, "isotope": "87Sr", "quadrupole_coupling_size_MHz": 4.13, "highest_NQR_line_MHz": 0.673}, "Pt1": {"Vzz_1e21_V_per_m2": 1.06, "asymmetry": 0.0}, "Pt2": {"Vzz_1e21_V_per_m2": 0.87, "asymmetry": 0.0}, "Pt3": {"Vzz_1e21_V_per_m2": -4.03, "asymmetry": 0.15}, "Sn": {"Vzz_1e21_V_per_m2": -8.94, "asymmetry": 0.0}, "Bi1": {"Vzz_1e21_V_per_m2": -27.7, "asymmetry": 0.0, "Vzz_axis": "along c", "isotope": "209Bi", "quadrupole_coupling_size_MHz": 282, "highest_NQR_line_MHz": 47.1}, "Bi2": {"Vzz_1e21_V_per_m2": 4.67, "asymmetry": 0.73, "Vzz_axis": "along c (towards a neighbouring Pt)", "isotope": "209Bi", "quadrupole_coupling_size_MHz": 47.7, "highest_NQR_line_MHz": 7.59}}}, "structure": {"cell": {"a": 4.812, "c": 10.664}, "sites": [["Sr", "2g", 0, 0.5, 0.2391], ["Pt", "1a", 0, 0, 0], ["Pt", "1b", 0.5, 0.5, 0], ["Pt", "2g", 0, 0.5, 0.6199], ["Sn", "1c", 0.5, 0.5, 0.5], ["Bi", "1d", 0, 0, 0.5], ["Bi", "2g", 0, 0.5, 0.8738]], "relaxed_in": "r²SCAN+rVV10", "starting_structure": "a calculated one from the Alexandria database"}, "ground_state": {"method": "r²SCAN+rVV10", "program": "dft", "energy_above_hull_meV_per_atom": 66, "magnetic_order": "none"}, "notes_on_the_results": {"notes": ["The gradients are for atoms at rest. Vzz is the tensor's principal value of largest size. A coupling is the size of eQVzz/h, for the isotope's tabulated quadrupole moment Q (Stone, IAEA, INDC(NDS)-0833, 2021, and for Bi arXiv:2503.19488). A site's number counts its element's sites in the structure's order.", "By Löwdin's projections in the DFT code, Bi1's p orbital along the axis of Vzz holds 1.20 electrons, and the two across it 1.01 each on average; Bi2's p orbital along the axis of Vzz holds 1.08 electrons, and the two across it 1.14 each on average. These counts move charge from anions to cations, so they compare only between sites with like neighbours, and to about 0.03 electron. In our tests an imbalance of under 0.2 electron followed the gradient poorly.", "The gradient at Pt1, Pt2 and Pt3 is what is left of large parts that cancel.", "At Sr, Pt1, Pt2, Pt3 and Sn, a coarser mesh of k-points may change the gradient by up to a quarter, or by 0.04 × 10²¹ V/m² where it is small.", "We haven't compared a gradient at Pt1, Pt2 and Pt3 with measurement, so the known error doesn't cover it."]}, "run_times": {"this_property": ["r²SCAN+rVV10 single point with electric field gradients (10 atoms, 1,620 k-points): 4.0 min on 4 vCPUs (Intel Xeon).", "r²SCAN+rVV10 single point with electric field gradients on a coarser k-mesh as a check (10 atoms, 768 k-points): 1.8 min on 4 vCPUs (Intel Xeon).", "r²SCAN+rVV10 single point (10 atoms, 384 k-points): 81 s on 4 vCPUs (Intel Xeon).", "Together these used 29 vCPU-minutes."]}}